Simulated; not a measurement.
{"material": "amorphous SiO₂/largely crystalline HfO₂ with an oxide layer of 50% Ca and 50% Ta", "family": "dipole layers between amorphous silica and largely crystalline hafnia", "design": {"dopant": "Ta", "codopant": "Ca", "share": 50}, "added_cations_1e14_per_cm2": {"Ca": 3.63, "Ta": 3.63}, "method": "Learned potentials made this structure. NEP89 quenched the two films, and PET-MAD relaxed them, and then, with every mass set to 25 u, melted the middle of the stack at 5000 K, held it at 3200 K for 4.5 ps, cooled it to 1400 K in 9 ps and then to 100 K, and relaxed it. r²SCAN at 500 eV (PAW, Γ point, dipole correction) then relaxed it for up to 12 steps, towards 0.12 eV/Å. Atoms tagged 0 stayed where the potentials put them, and those tagged 2 moved as one body. The undoped stacks' and crystalline oxides' values were calculated beforehand in the DFT code, with the same PAW files. A threshold shift is the vacuum step of a blank, which is the same stack with a layer of HfO₂, less this stack's.", "check_against_measurements": "This method missed its check: for six elements, differences between mean shifts were 0.32 V off, where 0.25 was allowed and predicting no change gives 0.44. That supports a large change's direction, and not its size. The other quantities are unchecked. No measured shift was compared for Ca.", "limits": "There is no silicon channel, gate metal or fixed charge, and the layer was put at the interface by hand. The potentials have no explicit long-range electrostatics. PET-MAD's energies favour large dipoles more than r²SCAN's do, so it probably exaggerates differences between layers. The slab's free faces can set its gap. The melt's height is fixed by an assumed volume for each oxide, which the added thickness mostly repeats.", "note": "This is one small glass. Its step scatters from glass to glass by 0.6 to 1.2 V, depending on the layer, so only the mean of many is a prediction. A state's shares are as the DFT code divides it among the atoms, and another division would give other shares.", "zero_of_the_shifts": "The blank only adds HfO₂ to HfO₂, which should shift nothing, yet its vacuum step lies 0.26 ± 0.05 V from that of the stack with no layer, for an unknown cause. So the zero of these shifts is unsure by about that much, and those from the blank were mostly more negative than the measured ones.", "threshold_shift_of_all_cells_V": {"mean": -0.554, "standard_error": 0.076, "cells": 128, "mean_from_the_stack_with_no_layer": -0.289}, "r2SCAN": {"vacuum_step_hafnia_less_silica_eV": 0.23, "slab_gap_eV": 3.796, "highest_filled_state_shares": {"O": 0.95, "Si": 0.0, "Hf": 0.05, "Ca": 0.0, "Ta": 0.0}, "lowest_empty_state_shares": {"O": 0.41, "Si": 0.03, "Hf": 0.09, "Ca": 0.03, "Ta": 0.44}, "threshold_shift_V": -0.777, "largest_force_left_eV_per_angstrom": 0.051, "dopants": {"Ca": {"effective_coordination_number": 4.96, "oxygen_bond_angstrom": 2.37, "share_of_its_oxygens_on_Si": 0.41, "share_of_its_oxygens_on_Hf": 0.41}, "Ta": {"effective_coordination_number": 4.72, "oxygen_bond_angstrom": 1.939, "share_of_its_oxygens_on_Si": 0.11, "share_of_its_oxygens_on_Hf": 0.67}}, "Si_O_Si_bridges": 44, "oxygens_on_one_Si": 8, "O_O_bonds": 0}, "structure_from_the_learned_potentials": {"cell_angstrom": [10.5, 10.5, 29.0], "elements": "O O Si Si O O O O O Si O O O Si Si Si O O Si O Si O O Si O Si O Si O O O O O O O Si Si O Si O Si Si Si O O O Si Si O Si O O O O Si O O Si O O O O O O Si O O O O O Si O Hf O O O O Hf Hf Hf O O O O O Hf O Hf O Hf O O O O Hf Hf O O Hf O O O Hf Hf Hf O O O O Hf O O Hf O O Hf Hf O O O O O O O O Hf O Hf O O O O Hf O O O Hf Hf O Hf O O Hf O O O O Ca O Ta O O O Ca Ta Ca O O Ta O O O Ca O Ta O", "tags": "0101110001010011111010110011101101100000001000010100000110111011010100112212122211112121211122221212111212221122211211221221111211121221222112121111111111111111111111", "positions_angstrom": [[4.548, 9.423, 6.202], [9.862, 3.398, 9.317], [1.286, 8.733, 8.811], [0.763, 2.627, 9.632], [2.368, 9.26, 14.682], [3.433, 0.419, 10.075], [8.358, 1.677, 8.372], [8.595, 7.397, 7.665], [8.01, 4.345, 7.477], [4.285, 6.377, 10.196], [7.079, 8.586, 5.712], [0.982, 1.512, 10.871], [4.397, 6.359, 8.589], [4.321, 5.8, 7.092], [5.632, 8.062, 12.328], [3.414, 10.06, 13.715], [8.868, 8.503, 10.127], [8.52, 4.409, 12.28], [9.342, 5.596, 11.579], [0.946, 1.65, 8.354], [9.35, 7.276, 9.134], [2.76, 8.645, 8.123], [5.937, 1.257, 9.604], [4.544, 3.939, 11.832], [8.089, 6.135, 5.486], [7.242, 4.876, 6.133], [9.433, 9.618, 12.619], [4.369, 1.663, 9.653], [7.044, 8.867, 12.118], [6.336, 0.711, 5.23], [4.939, 7.69, 10.903], [2.704, 6.248, 10.588], [6.229, 2.314, 7.269], [6.045, 6.757, 13.187], [2.998, 4.376, 12.354], [0.662, 1.818, 6.743], [0.393, 9.435, 6.136], [3.767, 2.085, 8.204], [6.037, 2.273, 5.672], [2.039, 2.406, 6.167], [8.977, 3.139, 7.941], [6.831, 1.205, 8.27], [2.087, 0.233, 10.913], [0.237, 0.528, 5.837], [6.647, 10.227, 7.649], [4.456, 2.57, 5.531], [3.451, 2.866, 6.786], [8.656, 8.523, 11.762], [1.895, 8.942, 5.694], [1.932, 4.949, 11.19], [9.952, 2.892, 6.658], [6.951, 3.549, 5.16], [3.434, 4.455, 7.069], [9.718, 8.455, 5.543], [8.378, 7.651, 6.078], [4.253, 2.675, 10.877], [1.808, 3.806, 10.005], [3.227, 8.516, 6.549], [2.448, 0.082, 12.48], [0.456, 5.257, 11.725], [0.838, 1.733, 14.675], [3.613, 6.975, 6.222], [7.264, 5.161, 15.055], [5.062, 5.104, 10.825], [6.135, 9.835, 6.152], [9.016, 5.916, 9.979], [0.512, 7.299, 8.987], [9.031, 7.027, 12.306], [0.296, 9.447, 7.749], [5.799, 5.492, 6.526], [6.295, 6.448, 14.799], [1.352, 9.461, 10.255], [1.406, 0.16, 22.31], [5.241, 8.914, 21.831], [9.245, 0.673, 16.053], [0.038, 0.164, 23.783], [1.045, 7.29, 20.229], [9.243, 1.91, 23.41], [1.405, 7.16, 22.309], [9.243, 8.908, 23.413], [9.22, 5.416, 17.549], [8.72, 9.282, 17.828], [4.214, 6.807, 19.374], [9.199, 7.292, 19.272], [5.286, 7.163, 23.789], [8.208, 7.347, 17.36], [8.098, 0.16, 23.839], [5.663, 5.39, 19.585], [2.518, 1.91, 22.026], [10.263, 5.54, 19.501], [6.483, 3.606, 20.227], [1.379, 3.794, 16.482], [0.038, 7.163, 23.784], [8.098, 3.66, 23.837], [3.99, 8.908, 23.414], [6.654, 7.16, 22.315], [9.148, 3.487, 15.312], [10.491, 5.416, 21.826], [5.303, 2.041, 19.692], [7.766, 1.91, 22.027], [4.286, 0.717, 14.472], [1.061, 9.035, 18.187], [7.475, 3.41, 13.744], [1.406, 3.66, 22.31], [5.446, 8.707, 19.686], [8.097, 7.159, 23.84], [5.286, 0.162, 23.788], [7.767, 5.411, 22.026], [0.975, 1.746, 17.931], [7.819, 4.085, 16.88], [7.768, 8.909, 22.027], [5.286, 3.662, 23.789], [3.99, 5.409, 23.415], [3.93, 0.149, 17.048], [1.337, 3.435, 20.067], [3.991, 1.909, 23.416], [10.116, 9.152, 19.584], [6.571, 7.124, 20.296], [10.491, 8.914, 21.827], [5.24, 5.415, 21.832], [6.35, 8.296, 17.992], [0.038, 3.661, 23.782], [2.845, 3.661, 23.837], [6.633, 0.033, 16.229], [4.246, 4.04, 19.031], [10.194, 2.152, 19.707], [9.287, 3.879, 19.899], [6.655, 0.159, 22.316], [3.374, 1.71, 19.232], [9.016, 0.486, 19.432], [6.711, 5.49, 17.855], [2.846, 0.16, 23.838], [2.425, 7.354, 18.785], [10.491, 1.915, 21.824], [2.519, 8.91, 22.023], [1.078, 0.199, 20.165], [9.242, 5.41, 23.412], [6.654, 3.66, 22.315], [5.239, 1.915, 21.831], [2.444, 3.503, 18.326], [3.506, 9.169, 19.236], [2.845, 7.16, 23.836], [2.389, 0.15, 18.456], [2.518, 5.41, 22.025], [6.492, 2.74, 15.56], [2.66, 7.444, 16.775], [3.853, 2.882, 16.572], [3.149, 4.787, 15.06], [6.104, 0.141, 20.11], [8.052, 0.573, 17.489], [6.279, 1.791, 17.929], [1.601, 6.361, 14.456], [8.893, 2.463, 17.731], [4.896, 8.529, 16.325], [1.321, 7.778, 15.492], [10.192, 1.188, 12.862], [5.534, 3.662, 13.04], [7.104, 7.715, 15.485], [5.046, 1.518, 16.158], [4.586, 9.01, 13.18], [10.058, 7.706, 16.09], [8.078, 1.617, 13.368], [7.862, 10.054, 14.344], [4.82, 6.331, 15.416], [0.064, 2.464, 16.119], [1.605, 5.465, 18.515]]}, "structure_after_r2SCAN": {"cell_angstrom": [10.5, 10.5, 29.0], "elements": "O O Si Si O O O O O Si O O O Si Si Si O O Si O Si O O Si O Si O Si O O O O O O O Si Si O Si O Si Si Si O O O Si Si O Si O O O O Si O O Si O O O O O O Si O O O O O Si O Hf O O O O Hf Hf Hf O O O O O Hf O Hf O Hf O O O O Hf Hf O O Hf O O O Hf Hf Hf O O O O Hf O O Hf O O Hf Hf O O O O O O O O Hf O Hf O O O O Hf O O O Hf Hf O Hf O O Hf O O O O Ca O Ta O O O Ca Ta Ca O O Ta O O O Ca O Ta O", "tags": "0101110001010011111010110011101101100000001000010100000110111011010100112212122211112121211122221212111212221122211211221221111211121221222112121111111111111111111111", "positions_angstrom": [[4.548, 9.423, 6.202], [9.85, 3.412, 9.304], [1.286, 8.733, 8.811], [0.765, 2.675, 9.596], [2.302, 9.319, 14.587], [3.412, 0.402, 10.032], [8.358, 1.677, 8.372], [8.595, 7.397, 7.665], [8.01, 4.345, 7.477], [4.201, 6.42, 10.174], [7.079, 8.586, 5.712], [0.966, 1.572, 10.82], [4.397, 6.359, 8.589], [4.321, 5.8, 7.092], [5.52, 8.133, 12.212], [3.309, 10.127, 13.604], [8.852, 8.509, 10.096], [8.411, 4.365, 12.132], [9.237, 5.577, 11.507], [0.946, 1.65, 8.354], [9.346, 7.281, 9.123], [2.76, 8.645, 8.123], [5.927, 1.275, 9.6], [4.406, 3.962, 11.786], [8.089, 6.135, 5.486], [7.242, 4.876, 6.133], [9.354, 9.582, 12.591], [4.351, 1.656, 9.651], [6.962, 8.882, 12.011], [6.336, 0.711, 5.23], [4.832, 7.779, 10.783], [2.614, 6.32, 10.548], [6.229, 2.314, 7.269], [5.851, 6.772, 12.997], [2.868, 4.417, 12.29], [0.662, 1.818, 6.743], [0.393, 9.435, 6.136], [3.767, 2.085, 8.204], [6.037, 2.273, 5.672], [2.039, 2.406, 6.167], [8.977, 3.139, 7.941], [6.831, 1.205, 8.27], [2.041, 0.277, 10.846], [0.237, 0.528, 5.837], [6.647, 10.227, 7.649], [4.456, 2.57, 5.531], [3.451, 2.866, 6.786], [8.574, 8.5, 11.721], [1.895, 8.942, 5.694], [1.839, 5.011, 11.121], [9.952, 2.892, 6.658], [6.951, 3.549, 5.16], [3.434, 4.455, 7.069], [9.718, 8.455, 5.543], [8.378, 7.651, 6.078], [4.151, 2.676, 10.85], [1.786, 3.879, 9.918], [3.227, 8.516, 6.549], [2.335, 0.125, 12.402], [0.354, 5.255, 11.64], [0.575, 1.776, 14.458], [3.613, 6.975, 6.222], [7.015, 5.231, 14.884], [4.936, 5.128, 10.792], [6.135, 9.835, 6.152], [8.962, 5.913, 9.905], [0.512, 7.299, 8.987], [8.894, 6.992, 12.243], [0.296, 9.447, 7.749], [5.799, 5.492, 6.526], [6.036, 6.494, 14.614], [1.297, 9.496, 10.224], [0.968, 0.298, 22.032], [4.803, 9.052, 21.552], [8.974, 0.766, 15.851], [-0.401, 0.302, 23.504], [0.646, 7.456, 19.937], [8.805, 2.048, 23.132], [0.967, 7.298, 22.03], [8.805, 9.046, 23.134], [8.916, 5.538, 17.294], [8.405, 9.369, 17.565], [3.838, 6.937, 19.066], [8.812, 7.393, 19.039], [4.848, 7.301, 23.51], [7.866, 7.443, 17.143], [7.66, 0.298, 23.56], [5.278, 5.532, 19.326], [2.08, 2.048, 21.748], [9.89, 5.636, 19.265], [6.074, 3.741, 19.957], [1.071, 3.903, 16.235], [-0.4, 7.301, 23.505], [7.659, 3.798, 23.559], [3.552, 9.047, 23.135], [6.216, 7.298, 22.036], [8.895, 3.576, 15.099], [10.052, 5.554, 21.547], [4.902, 2.178, 19.443], [7.328, 2.048, 21.748], [4.134, 0.838, 14.283], [0.727, 9.149, 17.857], [7.324, 3.401, 13.608], [0.967, 3.798, 22.031], [5.054, 8.846, 19.416], [7.659, 7.297, 23.561], [4.848, 0.3, 23.509], [7.328, 5.549, 21.747], [0.63, 1.854, 17.672], [7.517, 4.197, 16.698], [7.33, 9.047, 21.748], [4.848, 3.8, 23.511], [3.552, 5.548, 23.137], [3.655, 0.301, 16.852], [0.901, 3.577, 19.801], [3.553, 2.047, 23.137], [9.775, 9.241, 19.302], [6.167, 7.26, 20.025], [10.053, 9.052, 21.548], [4.802, 5.553, 21.553], [5.999, 8.42, 17.747], [-0.401, 3.799, 23.503], [2.407, 3.799, 23.559], [6.351, 0.106, 16.024], [3.866, 4.174, 18.759], [9.789, 2.272, 19.442], [8.865, 3.994, 19.612], [6.217, 0.297, 22.037], [2.971, 1.845, 19.001], [8.64, 0.58, 19.185], [6.399, 5.614, 17.63], [2.408, 0.298, 23.559], [2.042, 7.46, 18.502], [10.052, 2.053, 21.546], [2.081, 9.048, 21.744], [0.699, 0.305, 19.873], [8.804, 5.548, 23.133], [6.216, 3.798, 22.036], [4.801, 2.053, 21.553], [2.076, 3.626, 18.097], [3.113, 9.276, 18.968], [2.407, 7.298, 23.558], [2.036, 0.264, 18.195], [2.08, 5.548, 21.746], [6.324, 2.791, 15.399], [2.268, 7.359, 16.492], [3.597, 3.034, 16.314], [2.791, 4.995, 14.931], [5.698, 0.277, 19.846], [7.741, 0.674, 17.265], [5.959, 1.906, 17.723], [1.268, 6.538, 14.114], [8.586, 2.558, 17.498], [4.581, 8.615, 16.07], [0.997, 7.901, 15.218], [9.964, 1.212, 12.654], [5.394, 3.682, 12.972], [6.799, 7.802, 15.265], [4.787, 1.658, 15.979], [4.51, 9.099, 13.075], [9.73, 7.828, 15.788], [7.861, 1.605, 13.173], [7.669, 10.055, 14.233], [4.55, 6.405, 15.197], [-0.214, 2.529, 15.886], [1.237, 5.567, 18.303]]}, "run_times": ["melt and quench of 2 cells with the learned potential PET-MAD, 64 runs (166 atoms): 2,098 to 5,606 s each on 4 vCPUs (AMD EPYC, Intel Xeon).", "r²SCAN relaxation, 128 runs (166 atoms): 123 to 838 s each on 16 vCPUs (AMD EPYC, Intel Xeon).", "HSE06 single point, 4 runs (166 atoms): 647 to 908 s each on 16 vCPUs (AMD EPYC, Intel Xeon)."]}